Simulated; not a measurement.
{"step": "NH3* + F* → NH2* + HF*", "face": "ZrSi₂(021)", "about": "Part of a network of reactions for the thermal atomic layer deposition of ZrSi2 on itself. The slab was cut from the crystal at rev-vdW-DF2's lattice (a = 3.698, b = 14.789, c = 3.674 Å), and is 8.9 Å thick, with its lowest 56% of atoms held and Si outermost. In rev-vdW-DF2 it had the lowest surface energy, by only 2.8%, of 36 endings of 9 low-index faces that aren't polar, each in its smallest cell, at chemical potentials midway between those of the film's equilibria with its two neighbouring solids. In rev-vdW-DF2's tests of this slab with Cl, CO and an adatom, a finer k-mesh than the energies' moved an energy of adsorption by up to 0.02 eV (1.3%), a wider cell (where the site was the same) by 0.03 eV (2.3%), and more held layers by 0.10 eV (7.1%), where the percentages are of those energies' mean size. By rev-vdW-DF2's static energies this ending would take up more Si even at the film's Si-poor limit, so a lone fragment here binds to a face that would probably be partly covered.", "method": "Plane-wave PAW DFT in our DFT code. rev-vdW-DF2 made the structures and vibrations, from starts that learned potentials proposed, and r²SCAN+rVV10, optB88-vdW and RPBE are single points on those structures. optB88-vdW is close kin to rev-vdW-DF2, so their agreement shows little, and RPBE has no dispersion, so it binds large fragments too weakly. A star marks what is adsorbed. Each fragment is alone in its cell on a clean face, where a film that grows is crowded and rough. Energies are electronic, with no zero-point energy unless they say so. The slab is Zr18Si36, with its lowest 30 atoms held, in a cell of 0.92 nm² by 25 Å, with a dipole correction. Its k-mesh is 2×2 shifted for structures and 3×3 for energies, which are extrapolated from a Gaussian smearing of 0.2 eV. Each energy had a search for lower electronic states. rev-vdW-DF2's also tested for a magnet, and the other methods have spin only where it found one. Wavenumbers are with the slab held still, so by the reduced mass the stretch of a bond to one of its atoms is too low, by up to about half where that atom is much the lighter. Reactants and products are each at their lowest found, and apart, from runs that aren't among those timed here. Atoms count as bonded within 1.22 times the sum of their covalent radii plus 0.1 Å, and hollows of different stacking aren't told apart.", "search": "The learned potential PET-MAD began 18 scans and 40 guesses with the bonds half made, and refined the lowest, which it also tried at 24 other places. Another learned potential climbed from 32 copies of the lowest tops. DFT tried 3 of the lowest paths, and a lower one may exist. Moves between sites and conformers are taken to be faster than the step. One calculator jumped between all these structures, which is the likely cause of any warning on its trajectory's energy.", "known_errors": ["Against 15 barriers of small molecules on Ru, Rh, Ir and NiAl, derived from measurements (three are those of functionals that match molecular beams, one of them RPBE), the mean absolute error was 0.41 eV (46% of the mean size) in rev-vdW-DF2, 0.50 (55%) in r²SCAN+rVV10, 0.35 (39%) in optB88-vdW and 0.16 (18%) in RPBE. On average rev-vdW-DF2 put the 7 from the gas 0.56 eV (77%) too low, the 5 splittings on the surface 0.29 eV (31%) too low and the 3 recombinations 0.28 eV (22%) too high. In rev-vdW-DF2, 29 differences between them of over 0.2 eV (0.87 on average) were 58% off, and 86% had the right sign. So rev-vdW-DF2 missed our pass mark (0.2 eV and 25%, with differences under 50% off and 85% right in sign). RPBE met it. Trends between faces are barely tested. No measured case had a halogen, a precursor or a large ligand, or was on Mo or a silicide.", "A random 162 steps were searched again on PET-MAD alone, about three times as hard and from another seed. In rev-vdW-DF2 its top was over 0.1 eV lower (about 14% of a typical barrier) in 24, and that much higher in 11. Only 10 of the lower ones were converged saddles that lead to the products, and those were at most 0.5 eV lower.", "As a test of the program alone, VASP made r²SCAN+rVV10 single points on the same structures for 1099 steps of smaller fragments without spin. Its barriers differed from our DFT code's by a mean 0.004 eV (0.6% of their mean size), and by at most 0.03."], "outcome": "The top is a saddle that was converged on DFT's forces, with a negative curvature along its mode. DFT relaxations from its two sides gave the structures before and after it. Those could stop at 0.05 eV/Å, so either may be a shelf and no true minimum.", "top_above_the_reactants_eV": {"rev-vdW-DF2": 1.04, "r²SCAN+rVV10": 1.04, "optB88-vdW": 1.07, "RPBE": 1.08, "range": "0.04 eV, 4% of their mean size (0.03 eV without RPBE)"}, "reaction_energy_eV": {"rev-vdW-DF2": 0.52, "r²SCAN+rVV10": 0.54, "optB88-vdW": 0.56, "RPBE": 0.55, "range": "0.04 eV, 7% of their mean size (0.04 eV without RPBE)", "signs": "agree"}, "rates": {"about": "By transition-state theory, at kT/h over the highest in free energy of the top and the two sides, with no tunnelling, diffusion or count of equivalent paths. Where two fragments meet, a constant is per site, and is to be multiplied by both coverages. The adsorbate's atoms vibrate harmonically on a rigid slab, with imaginary modes and those under 50 cm⁻¹ raised to that, which understates the entropy of what is loosely bound.", "°C": [200, 300, 400], "forward": {"rev-vdW-DF2_zero_point_change_to_the_top_eV": -0.08, "rev-vdW-DF2_prefactor_over_the_top_at_300_°C_per_s": "3.4e+12", "log10_rate_constant_per_s": {"rev-vdW-DF2": [2.4, 4.2, 5.4], "r²SCAN+rVV10": [2.3, 4.1, 5.4], "optB88-vdW": [2.0, 3.8, 5.1], "RPBE": [1.9, 3.8, 5.1], "range": [0.5, 0.4, 0.3], "range_without_RPBE": [0.4, 0.4, 0.3]}}, "backward": {"rev-vdW-DF2_zero_point_change_to_the_top_eV": 0.03, "rev-vdW-DF2_prefactor_over_the_top_at_300_°C_per_s": "4.7e+12", "log10_rate_constant_per_s": {"rev-vdW-DF2": [6.8, 7.8, 8.6], "r²SCAN+rVV10": [7.0, 8.0, 8.7], "optB88-vdW": [6.9, 7.9, 8.6], "RPBE": [6.7, 7.7, 8.5], "range": [0.3, 0.3, 0.2], "range_without_RPBE": [0.2, 0.2, 0.1]}}}, "in_rev-vdW-DF2": {"apart": {"NH3*": "N to 1 Zr", "F*": "F to 1 Si and 1 Zr", "HF*": "F to 1 Zr", "NH2*": "N to 1 Si and 1 Zr"}, "along_the_path": {"before": {"eV_against_the_top_on_the_structures_mesh": -0.42, "parting_N1–H2_Å": 1.05, "forming_H2–F5_Å": 1.65, "bonded": "N to 1 Si; F to 1 Zr"}, "top": {"eV_against_the_top_on_the_structures_mesh": 0.0, "parting_N1–H2_Å": 1.73, "forming_H2–F5_Å": 0.99, "bonded": "N to 1 Si and 1 Zr; F to 1 Zr"}, "after": {"eV_against_the_top_on_the_structures_mesh": -0.3, "parting_N1–H2_Å": 3.48, "forming_H2–F5_Å": 0.95, "bonded": "N to 1 Si and 1 Zr"}}, "at_the_top": {"bonds_to_the_slab_Å": {"N1–Si(s)": [1.83], "N1–Zr(s)": [2.72], "F5–Zr(s)": [2.6]}, "own_bonds_Å": {"N1–H3": 1.02, "N1–H4": 1.03, "H2–F5": 0.99}, "bader_charge_e": -0.82, "bader_charges_e": {"N1": -1.5, "H2": 0.67, "H3": 0.39, "H4": 0.38, "F5": -0.77}, "work_function_eV": {"clean": 4.95, "with_it": 4.45}, "d_band_centre_of_the_bonded_atoms_when_clean_eV": 1.3, "largest_move_of_a_slab_atom_Å": 0.32, "wavenumbers_cm-1": "104i 119 144 164 190 484 519 560 734 900 980 1479 2832 3290 3442", "structure_Å": "N1 0.00 0.00 0.87; H2 0.66 -1.53 1.34; H3 0.30 0.72 1.53; H4 -0.95 -0.34 1.07; F5 1.02 -2.45 1.31; Zr(s) -1.41 1.20 -1.13; Si(s) 0.88 -0.29 -0.71; Zr(s) 1.48 -2.98 -1.19"}}, "run_times": ["a search for a fragment's poses with the learned potential PET-MAD (58 atoms): 94 s on 16 vCPUs (Intel Xeon).", "a search for a step's saddles with the learned potential PET-MAD (59 atoms): 1,253 s on 16 vCPUs (AMD EPYC).", "rev-vdW-DF2 search for a saddle and its ends in our DFT code, with the learned potential PET-MAD choosing the steps, 2 runs (59 atoms): 433 to 587 s each on 16 vCPUs (Intel Xeon).", "rev-vdW-DF2 relaxation of a slab in our DFT code (54 atoms): 18 s on 16 vCPUs (AMD EPYC).", "rev-vdW-DF2 single point on a slab in our DFT code, with a search for lower electronic states, 3 runs (54 to 59 atoms): 11 to 226 s each on 16 vCPUs (AMD EPYC, Intel Xeon).", "r²SCAN+rVV10 single point on a slab in our DFT code, with a search for lower electronic states, 2 runs (54 to 59 atoms): 53 to 105 s each on 16 vCPUs (AMD EPYC, Intel Xeon).", "optB88-vdW single point on a slab in our DFT code, with a search for lower electronic states, 2 runs (54 to 59 atoms): 23 to 50 s each on 16 vCPUs (AMD EPYC, Intel Xeon).", "RPBE single point on a slab in our DFT code, with a search for lower electronic states, 2 runs (54 to 59 atoms): 16 to 18 s each on 16 vCPUs (AMD EPYC).", "searches for saddles and their ends with a learned potential, and not DFT (59 atoms): 23 s on one shared H100.", "rev-vdW-DF2 force constants of an adsorbate by finite differences in our DFT code (59 atoms): 284 s on 16 vCPUs (Intel Xeon)."]}